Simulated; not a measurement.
{"formula": "Al2(CN2)3", "space_group": "R-3c", "property": "point defect", "of": {"defect": "P on N's site"}, "method": {"name": "HSE06 supercell at one k-point, with the atoms held where r²SCAN left them after a search in PBEsol, and corrected for its size", "program": "VASP 6.6.1, with our DFT code for the band gap and the permittivities, and pydefect 0.10.1 for the correction", "known_error": "This sort of defect wasn't checked systematically, but donors' levels deeper than 0.1 eV were 0.3 eV from measured ones on average, and anion vacancies' 0.5 eV; it binds localised holes less deeply than our study in r²SCAN, by up to 2 eV in the widest gaps."}, "notes": ["Charges from +4 to −2 were calculated, in a supercell of 88 atoms whose images lie 10.9 Å apart. There, at one mean-value k-point, away from Γ, VASP relaxed 22 defect structures with PBEsol, and then, with r²SCAN, the best at each charge that the defect held. A relaxation stops, often at its first step in the second functional, once it is predicted to gain under 4 meV more in the first or 8 meV in the second, and that gain is counted. One that runs out of steps may have up to 50 meV left. The size correction (after Kumagai and Oba) uses a static permittivity of 5.9 to 14.1 by axis.", "The remaining notes are on the crystal's structure and ground state.", "The gap in r²SCAN is typically 20 to 30% too narrow, by our tests."], "caution": "Some of these results are doubtful; see the notes after them.", "structure": {"cell": {"a": 5.429, "c": 27.472}, "sites": [["Al", "12c", 0, 0, 0.1652], ["C", "18e", 0.3137, 0, 0.25], ["N", "36f", 0.001, 0.3874, 0.54]], "relaxed_in": "r²SCAN", "starting_structure": "a calculated one from the Alexandria database"}, "values": {"host_band_gap_eV": 4.17, "stable_charges": [4, 2, 0], "further_charges_may_be_stable": true, "transition_levels": [{"charges": "+4/+2", "above_valence_band_eV": 0.75, "below_conduction_band_eV": 3.43}, {"charges": "+2/0", "above_valence_band_eV": 1.28, "below_conduction_band_eV": 2.89}]}, "ground_state": {"method": "r²SCAN", "program": "our DFT code", "energy_above_hull_meV_per_atom": 70, "magnetic_order": "none"}, "notes_on_the_results": {"notes": ["VASP then ran HSE06 on seven of the defect's structures and on the perfect cell, with the atoms held. Those are the states that were stable in r²SCAN or might become so, and the hybrid hasn't tested any other charge. The valence-band top is the perfect cell's highest level, moved by r²SCAN's step from its k-point to the true top, and the gap of 4.2 eV is HSE06's by our DFT code.", "As the Fermi level rises through the gap, the defect's charge goes from +4 to +2, then 0. (+4/+2) lies 0.75 eV above the valence-band top and 3.43 eV below the conduction-band bottom. It takes more than one electron at once (negative U), and there the charge +3 lies 0.49 eV higher. (+2/0) lies 1.28 eV above the valence-band top and 2.89 eV below the conduction-band bottom. It takes more than one electron at once, but there the charge +1 lies 0.06 eV higher, so near that a negative U isn't shown. No negative state was found to be stable in the gap (though the crossing (0/−1) lies only 0.13 eV inside the conduction band).", "Counting from the valence-band top, the study from r²SCAN's energies, in the same gap, has (+4/+2) at 0.63 eV; (+2/+1) unsettled at 0.86 eV; (+1/0) at 1.53 eV. That study's energy at a charge of +1 isn't plain r²SCAN's, whose self-interaction tends to spread a carrier. The trapped hole's energy is taken from its orbital, as calculated in the same structure without that carrier.", "At a charge of 0, it has 1 C at 1.62 Å and 1 Al at 2.37 Å, where N had 1 C at 1.22 Å and 1 Al at 1.98 Å, and lies 0.8 Å off the site. At a charge of +2, it has 1 C at 1.68 Å and 1 N at 1.82 Å, where N had 1 C at 1.22 Å, and lies 1.5 Å off the site. At a charge of +4, it has 2 N at 1.78 Å and 1 C at 1.90 Å, where N had 1 C at 1.22 Å, and lies 2.2 Å off the site, and one C atom has moved 0.8 Å off its site.", "At a charge of +3, HSE06 leaves a force of 0.9 eV/Å, net of any in the perfect cell, on an atom of a localised state that misses being stable by 0.49 eV, so that state might gain up to some tenths of an eV by relaxing. With self-interaction taken out, the study in r²SCAN traps a hole 1.53 eV from the valence-band top, at a charge of +1. Methods can differ by half an eV or more on such a carrier, even on one structure.", "No charge more positive than +4 was calculated, though it may reach one, so a level may be missing. At a charge of +4 it has moved so far that it is really an interstitial beside a vacancy. An electron that might trap itself beside it wasn't sought. Only the nearest neighbours are listed, so longer bonds may be left out.", "HSE06 often makes so wide a gap too narrow, by a few tenths of an eV or, in the widest, by over 2 eV, so levels may lie further from one edge or both than is given, and one just inside the true gap may be missed."]}, "run_times": {"this_property": ["Our DFT code, r²SCAN single point (22 atoms, 49 k-points): 4 s on 4 vCPUs (AMD EPYC 9R45).", "Our DFT code, HSE06 single point with band energies (22 atoms, 25 k-points, bands at 2 k-points): 28 s on 16 vCPUs (AMD EPYC).", "Our DFT code, r²SCAN single point with band energies (22 atoms, 108 k-points, bands at 4 k-points): 8 s on 4 vCPUs (AMD EPYC).", "Our DFT code, r²SCAN DFPT Γ-point phonons, permittivity and Born charges with their ground state (22 atoms, 49 k-points, further k-points of its own for the field's response): 25 s on 16 vCPUs (AMD EPYC).", "pydefect, finite-size charge corrections, 32 runs: 2 to 6 s each on 4 vCPUs (AMD EPYC), summing to 76 s.", "Its runs, timed or not, include those on the perfect crystal, and the semilocal search for the defect's structures."]}}